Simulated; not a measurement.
{"formula": "La2Ni4Ga3Al", "space_group": "P-4m2", "property": "Bader charges", "method": {"name": "r²SCAN, with Bader's analysis of the density", "program": "our DFT code", "known_error": "In our tests on over 100 crystals, our DFT code's and VASP's mean charges of an element differed by 0.01 e in the median, and by about 0.3 e at most, in perchlorates, where our DFT code's match a calculation with all the electrons."}, "notes": ["Sites are numbered by element in the order of the structure's list, and are given only where an element's atoms differ by 0.05 e or more.", "A Bader charge is not an oxidation state: in a salt it's usually smaller, and in an alloy it also counts how the atoms share the space.", "Our own script averages the atoms' charges, and gives any maximum of the density on a bond between two like atoms of a non-metal or metalloid to those atoms.", "Electrons between the atoms, as in an electride, count as an atom's unless the density has a maximum there."], "caution": "The crystal's structure or ground state is in some doubt; see the notes after the results.", "structure": {"cell": {"a": 4.228, "c": 9.721}, "sites": [["La", "2g", 0, 0.5, 0.2427], ["Ni", "1a", 0, 0, 0], ["Ni", "1b", 0.5, 0.5, 0], ["Ni", "2g", 0, 0.5, 0.6306], ["Ga", "1c", 0.5, 0.5, 0.5], ["Ga", "2g", 0, 0.5, 0.8826], ["Al", "1d", 0, 0, 0.5]], "relaxed_in": "r²SCAN", "starting_structure": "a calculated one from the Alexandria database"}, "values": {"mean_charges_e": {"La": 1.5, "Ni": -0.91, "Ga": -0.18, "Al": 1.17}, "charges_of_unlike_sites_e": {"Ni1": -0.51, "Ni2": -0.52, "Ni3": -1.29}, "mean_basin_volumes_Å3": {"La": 21.2, "Ni": 17.6, "Ga": 16.7, "Al": 10.9}}, "ground_state": {"method": "r²SCAN", "program": "our DFT code", "energy_above_hull_meV_per_atom": 50, "magnetic_order": "none", "kind_of_order_is_decided_in_this_method": false}, "notes_on_the_results": {"notes": ["The remaining notes are on the crystal's structure and ground state.", "The magnetic order is undecided, since the lowest states are too close to rank with confidence."]}, "run_times": {"this_property": ["Our DFT code, r²SCAN single point with Bader charges (10 atoms, 576 k-points): 54 s on 4 vCPUs (AMD EPYC)."]}}